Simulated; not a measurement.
{"formula": "C8H8Cl2CuN4O8", "space_group": "C2/c", "property": "electric field gradients and quadrupole couplings", "method": {"name": "r²SCAN+rVV10", "program": "dft", "known_error": "In our tests on 74 crystals, none a known magnet or with a U, 83 quadrupole couplings lay typically 10% from the measured ones, but small ones can be far off, and in four salts with nearly degenerate d orbitals Fe's Mössbauer splittings were mostly 1.6 to 3 times too large."}, "notes": ["The gradients are for atoms at rest. Vzz is the tensor's principal value of largest size. A coupling is the size of eQVzz/h, for the isotope's tabulated quadrupole moment Q (Stone, IAEA, INDC(NDS)-0833, 2021). A site's number counts its element's sites in the structure's order.", "The gradients are those of the magnetic state, whose order, uneven filling of the orbitals or slight distortion can give a site a gradient or an asymmetry that the structure's symmetry forbids. Where it makes a site's atoms differ, the largest is given. An NQR line leaves out the hyperfine field of that order, which would split it.", "Our tests had no ²H, and no ¹⁴N in a molecule. Where water or a CH₃, NH₃ or NH₄ group turns, a measured coupling is an average, and can be far smaller.", "The remaining notes are on the crystal's structure and ground state.", "Without a U, the gap in r²SCAN+rVV10 of a compound with moments on an open d shell can be several times too narrow.", "r²SCAN+rVV10 can choose the wrong magnetic order, or give one to a crystal that really has none."], "caution": "Some of these results are doubtful; see the notes after them.", "structure": {"cell": {"a": 13.728, "b": 9.62, "c": 9.766, "beta": 97.97}, "sites": [["Cu", "4e", 0, 0.2501, 0.25], ["C", "8f", 0.0728, 0.0117, 0.4225], ["C", "8f", 0.0764, 0.0858, 0.0276], ["C", "8f", 0.0773, 0.4803, 0.4324], ["C", "8f", 0.0793, 0.4209, 0.0361], ["O", "8f", 0.1571, 0.2274, 0.615], ["O", "8f", 0.1735, 0.2601, 0.2942], ["O", "8f", 0.2061, 0.2452, 0.8567], ["O", "8f", 0.2258, 0.4377, 0.7127], ["N", "8f", 0.0021, 0.4009, 0.1033], ["N", "8f", 0.0036, 0.0981, 0.1045], ["H", "8f", 0.1328, 0.0199, 0.3618], ["H", "8f", 0.1397, 0.1528, 0.0489], ["H", "8f", 0.1403, 0.4646, 0.3791], ["H", "8f", 0.1452, 0.3612, 0.0661], ["Cl", "8f", 0.2272, 0.2873, 0.7216]], "relaxed_in": "r²SCAN+rVV10", "starting_structure": "a measured one, of the deuterated compound, from the Crystallography Open Database"}, "values": {"sites": {"Cu": {"Vzz_1e21_V_per_m2": -11.1, "asymmetry": 0.06, "Vzz_axis": "at 89° to its shortest bond (to N)", "isotope": "63Cu", "quadrupole_coupling_size_MHz": 59.3, "highest_NQR_line_MHz": 29.7}, "C1": {"Vzz_1e21_V_per_m2": 3.31, "asymmetry": 0.95}, "C2": {"Vzz_1e21_V_per_m2": 3.14, "asymmetry": 0.94}, "C3": {"Vzz_1e21_V_per_m2": -3.27, "asymmetry": 1.0}, "C4": {"Vzz_1e21_V_per_m2": 3.21, "asymmetry": 0.96}, "O1": {"Vzz_1e21_V_per_m2": 19.2, "asymmetry": 0.04, "isotope": "17O", "quadrupole_coupling_size_MHz": 11.9, "highest_NQR_line_MHz": 3.57}, "O2": {"Vzz_1e21_V_per_m2": 20.4, "asymmetry": 0.04, "isotope": "17O", "quadrupole_coupling_size_MHz": 12.6, "highest_NQR_line_MHz": 3.78}, "O3": {"Vzz_1e21_V_per_m2": 19.4, "asymmetry": 0.03, "isotope": "17O", "quadrupole_coupling_size_MHz": 12.0, "highest_NQR_line_MHz": 3.59}, "O4": {"Vzz_1e21_V_per_m2": 19.4, "asymmetry": 0.02, "isotope": "17O", "quadrupole_coupling_size_MHz": 12.0, "highest_NQR_line_MHz": 3.6}, "N1": {"Vzz_1e21_V_per_m2": -6.05, "asymmetry": 0.44, "isotope": "14N", "quadrupole_coupling_size_MHz": 2.99, "highest_NQR_line_MHz": 2.58}, "N2": {"Vzz_1e21_V_per_m2": -6.28, "asymmetry": 0.45, "isotope": "14N", "quadrupole_coupling_size_MHz": 3.11, "highest_NQR_line_MHz": 2.68}, "H1": {"Vzz_1e21_V_per_m2": 2.67, "asymmetry": 0.08, "isotope": "2H", "quadrupole_coupling_size_MHz": 0.185, "highest_NQR_line_MHz": 0.142}, "H2": {"Vzz_1e21_V_per_m2": 2.79, "asymmetry": 0.07, "isotope": "2H", "quadrupole_coupling_size_MHz": 0.193, "highest_NQR_line_MHz": 0.148}, "H3": {"Vzz_1e21_V_per_m2": 2.7, "asymmetry": 0.09, "isotope": "2H", "quadrupole_coupling_size_MHz": 0.186, "highest_NQR_line_MHz": 0.144}, "H4": {"Vzz_1e21_V_per_m2": 2.77, "asymmetry": 0.08, "isotope": "2H", "quadrupole_coupling_size_MHz": 0.191, "highest_NQR_line_MHz": 0.147}, "Cl": {"Vzz_1e21_V_per_m2": 1.25, "asymmetry": 0.4, "isotope": "35Cl", "quadrupole_coupling_size_MHz": 2.46, "highest_NQR_line_MHz": 1.26}}}, "ground_state": {"method": "r²SCAN+rVV10", "program": "dft", "energy_above_hull_meV_per_atom": 748, "magnetic_order": "antiferromagnetic"}, "notes_on_the_results": {"notes": ["By Löwdin's projections, Cu's d orbitals hold 9.34 electrons, and dxy + dx²−y² − (dxz + dyz)/2 − dz² is −0.57, with z along the axis of Vzz. These counts move charge from anions to cations, so they compare only between sites with like neighbours, and to about 0.03 electron. A positive imbalance makes Vzz more positive, but uneven p orbitals, which aren't counted, often outweigh it.", "Where the asymmetry is near 1, Vzz's sign and axis say little."]}, "run_times": {"this_property": ["r²SCAN+rVV10 single point with electric field gradients (62 atoms, 72 k-points, spin-polarised): 2.2 min on 16 vCPUs (AMD EPYC).", "r²SCAN+rVV10 single point (62 atoms, 72 k-points, spin-polarised): 3.5 min on 16 vCPUs (AMD EPYC).", "Together these used 93 vCPU-minutes."]}}